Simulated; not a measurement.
{"formula": "RbAgNpTe3", "space_group": "Cmcm", "property": "orbital make-up of the electronic states", "method": {"name": "r²SCAN+rVV10, with Löwdin's projections of the states", "program": "our DFT code", "known_error": "In our tests on 61 crystals, our DFT code and VASP agreed within 0.05 eV on a centre and 1 point on a share nine times in ten, but another choice of orbitals often changes a share by 10 to 60% of itself, and typically moves a centre by 0.1 eV, or by 0.3 for an early metal's d and 0.7 for a metal's p."}, "notes": ["Our DFT code projects the states on free atoms' orbitals, made orthogonal by Löwdin's method, and our own script averages over energy, so counts and shares are approximate.", "A shell's centre is the mean energy of the middle 80% of its filled states, over all its element's atoms, and its marks are the means around their 10% and 90% points. Its count includes its share of the bonds, so a formally empty shell has one too.", "Energies are from the valence-band top, and states are counted down to −12 eV, or −17 for Rb 4p, Np 6d, Te 5s and Te 5p. A shell may have gaps between its marks, so its centre is a mean and needn't be a level. Weight in a distant band can pull a mark far out, and the centre too.", "In reality the 5f states of Np are much changed by spin–orbit coupling and by correlation, which are left out, so their figures are only a rough guide.", "The shares of the highest filled and the lowest empty state are means over any states that are degenerate with them. Those within 0.3 eV can differ, since a flatter band nearby can outweigh that state.", "The rest of the states lies in shells that aren't named, such as most elements' outer s, or in no orbital, as between the atoms. Most metals' empty p shells aren't projected on, so their neighbours' counts and shares take in part of that weight.", "The d shell of Np is wide enough to take in part of the neighbours' states, so its weight in the filled states can be too high.", "These states are calculated without spin–orbit coupling, which would split Rb 4p and Te 5p.", "The remaining notes are on the crystal's structure and ground state.", "A partly filled 5f shell has several states in r²SCAN, and a calculation can end in one that is up to 0.1 eV per atom above the lowest, with another gap and another ranking of the magnetic orders.", "The ground state's moments on neptunium are the spins alone, without the orbital moments that spin–orbit coupling brings. The real moments on neptunium, and their order, may be quite different, or they may vanish.", "With moments on an open 5f shell, the gap in r²SCAN+rVV10 was typically one to two thirds of HSE06's in our tests, both without spin–orbit coupling, which may narrow them.", "r²SCAN+rVV10 can choose the wrong magnetic order, or give one to a crystal that really has none."], "caution": "The crystal's structure or ground state is in some doubt; see the notes after the results.", "structure": {"cell": {"a": 4.463, "b": 15.742, "c": 11.515}, "sites": [["Rb", "4c", 0, 0.2488, 0.25], ["Ag", "4c", 0, 0.5391, 0.25], ["Np", "4a", 0, 0, 0], ["Te", "4c", 0, 0.9319, 0.25], ["Te", "8f", 0, 0.3689, 0.5454]], "relaxed_in": "r²SCAN+rVV10", "starting_structure": "a calculated one from the Open Quantum Materials Database"}, "values": {"filled_shells": {"Rb 4p": {"electrons_per_atom": 6.0, "centre_eV": -10.91, "lower_mark_eV": -11.1, "upper_mark_eV": -10.4}, "Ag 4d": {"electrons_per_atom": 9.8, "centre_eV": -3.93, "lower_mark_eV": -4.3, "upper_mark_eV": -2.2}, "Np 6d": {"electrons_per_atom": 2.4, "centre_eV": null, "lower_mark_eV": null, "upper_mark_eV": -0.9}, "Np 5f": {"electrons_per_atom": 4.0, "centre_eV": -0.88, "lower_mark_eV": -1.5, "upper_mark_eV": -0.3}, "Te 5s": {"electrons_per_atom": 1.7, "centre_eV": -10.23, "lower_mark_eV": -11.0, "upper_mark_eV": -8.3}, "Te 5p": {"electrons_per_atom": 4.6, "centre_eV": -1.67, "lower_mark_eV": -3.7, "upper_mark_eV": -0.4}}, "shares_within_0.3_eV_of_the_valence_band_top_percent": {"Te 5p": 64, "Np 5f": 22, "Ag 4d": 8, "Np 6d": 3, "the rest": 3}, "shares_within_0.3_eV_of_the_conduction_band_bottom_percent": {"Np 5f": 76, "Te 5p": 17, "Np 6d": 3, "Ag 4d": 1, "Te 5s": 1, "the rest": 2}, "shares_of_the_highest_filled_state_percent": {"Te 5p": 51, "Np 5f": 38, "Ag 4d": 9, "the rest": 1}, "shares_of_the_lowest_empty_state_percent": {"Np 5f": 85, "Te 5p": 10, "Np 6d": 1, "Te 5s": 1, "the rest": 3}}, "ground_state": {"method": "r²SCAN+rVV10", "program": "our DFT code", "energy_above_hull_meV_per_atom": 1, "magnetic_order": "antiferromagnetic"}, "notes_on_the_results": {"notes": ["Part of Np 6d lies far down, among the s bands, which pull its lower mark down to −10.0 eV, and can pull its centre too, which comes out at −2.91 eV, so neither is given as a value.", "The highest energy at which Rb 4p holds most of the states is −10.64 eV, with no empty range between that and the next filled states.", "The remaining notes are on the crystal's structure and ground state.", "The ground state's band edges weren't searched for again with spin–orbit coupling, so its gap with that may be too wide."]}, "run_times": {"this_property": ["Our DFT code, r²SCAN+rVV10 single point with density of states (24 atoms, 48 k-points, 245-point k-mesh for the density of states, spin-polarised): 10 min on 16 vCPUs (Intel Xeon)."]}}